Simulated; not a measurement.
{"formula": "Mn3In2Br8", "space_group": "C2/m", "property": "electric field gradients and quadrupole couplings", "method": {"name": "r²SCAN+U+rVV10 (U = 1.7 eV on Mn)", "program": "dft", "known_error": "In our tests on 74 crystals, none a known magnet or with a U, 83 quadrupole couplings lay typically 10% from the measured ones, but small ones can be far off, and in four salts with nearly degenerate d orbitals Fe's Mössbauer splittings were mostly 1.6 to 3 times too large."}, "notes": ["The gradients are for atoms at rest. Vzz is the tensor's principal value of largest size. A coupling is the size of eQVzz/h, for the isotope's tabulated quadrupole moment Q (Stone, IAEA, INDC(NDS)-0833, 2021). A site's number counts its element's sites in the structure's order.", "Spin–orbit coupling is left out, which can move the gradients at and beside In. In our tests it moved some heavy elements' by next to nothing, and Bi's in Bi₂Se₃ by over half.", "The gradients are those of the magnetic state, whose order, uneven filling of the orbitals or slight distortion can give a site a gradient or an asymmetry that the structure's symmetry forbids. Where it makes a site's atoms differ, the largest is given. An NQR line leaves out the hyperfine field of that order, which would split it.", "The remaining notes are on the crystal's structure and ground state.", "In our tests on five chlorides and bromides, the gap in r²SCAN with a U was up to 1.5 eV too narrow.", "r²SCAN+U+rVV10 can choose the wrong magnetic order, or give one to a crystal that really has none."], "caution": "Some of these results are doubtful; see the notes after them.", "structure": {"cell": {"a": 15.837, "b": 7.842, "c": 6.859, "beta": 106.95}, "sites": [["Mn", "2a", 0, 0, 0], ["Mn", "4h", 0, 0.2591, 0.5], ["In", "4i", 0.2641, 0, 0.8361], ["Br", "4i", 0.0996, 0, 0.3981], ["Br", "4i", 0.3918, 0, 0.5569], ["Br", "8j", 0.0967, 0.24, 0.8924]], "relaxed_in": "r²SCAN+U+rVV10 (U = 1.7 eV on Mn)", "starting_structure": "a calculated one from the Alexandria database"}, "values": {"sites": {"Mn1": {"Vzz_1e21_V_per_m2": 1.84, "asymmetry": 0.1, "isotope": "55Mn", "quadrupole_coupling_size_MHz": 14.7, "highest_NQR_line_MHz": 4.41}, "Mn2": {"Vzz_1e21_V_per_m2": -0.6, "asymmetry": 0.65, "isotope": "55Mn", "quadrupole_coupling_size_MHz": 4.76, "highest_NQR_line_MHz": 1.33}, "In": {"Vzz_1e21_V_per_m2": -3.49, "asymmetry": 0.1, "isotope": "115In", "quadrupole_coupling_size_MHz": 65.1, "highest_NQR_line_MHz": 10.8}, "Br1": {"Vzz_1e21_V_per_m2": 2.77, "asymmetry": 0.92, "Vzz_axis": "towards a neighbouring Mn", "isotope": "79Br", "quadrupole_coupling_size_MHz": 20.7, "highest_NQR_line_MHz": 11.7}, "Br2": {"Vzz_1e21_V_per_m2": -17.0, "asymmetry": 0.2, "Vzz_axis": "at 87° to its shortest bond (to Mn)", "isotope": "79Br", "quadrupole_coupling_size_MHz": 127, "highest_NQR_line_MHz": 63.7}, "Br3": {"Vzz_1e21_V_per_m2": -13.4, "asymmetry": 0.23, "Vzz_axis": "at 88° to its shortest bond (to Mn)", "isotope": "79Br", "quadrupole_coupling_size_MHz": 99.9, "highest_NQR_line_MHz": 50.4}}}, "ground_state": {"method": "r²SCAN+U+rVV10", "program": "dft", "energy_above_hull_meV_per_atom": 48, "magnetic_order": "antiferromagnetic"}, "notes_on_the_results": {"notes": ["By Löwdin's projections, Br1's p orbital along the axis of Vzz holds 1.83 electrons, and the two across it 1.87 each on average; Br2's p orbital along the axis of Vzz holds 1.94 electrons, and the two across it 1.81 each on average; Br3's p orbital along the axis of Vzz holds 1.89 electrons, and the two across it 1.81 each on average. These counts move charge from anions to cations, so they compare only between sites with like neighbours, and to about 0.03 electron. In our tests an imbalance of under 0.2 electron followed the gradient poorly.", "Where the asymmetry is near 1, Vzz's sign and axis say little."]}, "run_times": {"this_property": ["r²SCAN+U+rVV10 single point with electric field gradients (26 atoms, 64 k-points, spin-polarised): 2.8 min on 16 vCPUs (Intel Xeon).", "r²SCAN+U+rVV10 single point (26 atoms, 64 k-points, spin-polarised): 83 s on 16 vCPUs (AMD EPYC).", "Together these used 66 vCPU-minutes."]}}